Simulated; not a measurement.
{"formula": "SrZnMnF6", "space_group": "P312", "property": "magnetocrystalline anisotropy and orbital moments", "method": {"name": "r²SCAN with spin–orbit coupling, in the projected form, by second variation", "program": "dft", "known_error": "On insulators with first-row d³ or high-spin d⁵ ions in our tests, it missed the measured anisotropy by up to 0.35 meV per magnetic atom. On eight of those in the DFT code, second variation missed by up to 0.13 meV, which was half of that crystal's measured value, and gave the wrong sign for one with a tiny anisotropy. r²SCAN has no unique form for spins that can tilt. On 60 random magnets with small cells, in the DFT code but with older PAW data and coarser k-meshes, the spin–orbit part in its multicollinear form, which we trust less, differed from the projected form's by a median of 21%, and had the other sign for 6. In the projected form, second variation came within 10% of self-consistent runs for 56 of the 58 of those that had both."}, "notes": ["These values belong to the calculated collinear order, which may well not be the real one, and another order would have others.", "The anisotropy is for 0 K, and includes the dipolar energy. We haven't tested the orbital moments against measurements.", "The remaining notes are on the crystal's structure and ground state.", "In our tests on five chlorides and bromides, the gap in r²SCAN with a U was up to 1.5 eV too narrow. We have tested no fluoride, whose gap may be several eV too narrow.", "r²SCAN+U can choose the wrong magnetic order, or give one to a crystal that really has none."], "caution": "Some of these results are doubtful; see the notes after them.", "values": {"anisotropy_constant_MJ_per_m3": -0.0059, "anisotropy_energy_meV_per_magnetic_atom": -0.0049, "easy_plane_at_right_angles_to": "c", "direction_is_clear_of_the_known_error": false, "spin_magnetisation_T": 0.44, "orbital_moments_μB": {"spins along c": {"Mn": 0.002}, "spins along [1 −1 0]": {"Mn": 0.002}}}, "structure": {"cell": {"a": 5.428, "c": 5.188}, "sites": [["Sr", "1a", 0, 0, 0], ["Zn", "1d", "1/3", "2/3", 0.5], ["Mn", "1f", "2/3", "1/3", 0.5], ["F", "6l", 0.0114, 0.3654, 0.283]], "relaxed_in": "r²SCAN+U (U = 1.7 eV on Mn)", "starting_structure": "a calculated one from the Alexandria database"}, "ground_state": {"method": "r²SCAN+U", "program": "dft", "energy_above_hull_meV_per_atom": 27, "magnetic_order": "ferromagnetic", "kind_of_order_is_decided_in_this_method": false}, "notes_on_the_results": {"notes": ["Spin–orbit coupling is added to the collinear state by second variation. In r²SCAN the spin moments within atomic spheres are Mn 4.25, F 0.03 μB. This calculation leaves out the U, so its moments and gap differ from the ground state's. Without spin–orbit coupling, and on a rough k-mesh, the gap is about 2.9 eV.", "The spins come out lying in the plane at right angles to c. Along c they cost 0.0049 meV per magnetic atom more, so K = −0.0059 MJ/m³, to within about 0.0003 from the k-points and their smearing. K is less than semilocal functionals usually miss by in an insulator, so which direction is easier isn't settled.", "In meV per magnetic atom, the energy along [1 −1 0] less that along c is made of +0.0002 from spin–orbit coupling in second variation and −0.0051 from the dipolar fields between the atoms (without a sample's shape). Half the change in each element's spin–orbit energy is Sr +0.0001, Zn −0.0006, Mn −0.0033, F +0.0038. That splits what two elements cause together equally between them, and would add up to the first part if second order were exact.", "Orbital moments are means over a site's atoms, projected on orthogonalised (Löwdin) atomic orbitals, in second variation, and positive where parallel to the atom's spin.", "The anisotropy field 2|K|/M would be 0.0338 T, but no field, magnetic hardness or energy product is given as a value, since K's sign isn't settled.", "The elements' parts nearly cancel, so second variation may be far off a self-consistent result.", "The dipolar part is summed over the spin density of the run without spin–orbit coupling. It leaves out each atom's field on itself, taking an atom to be all the points that lie nearest to it. With touching spheres as the atoms, it would be +0.0010 meV per magnetic atom, in place of −0.0051.", "In its projected form, r²SCAN sees the spin density only along the direction that is being tested, so a tilt of the spins away from that direction has no exchange field.", "By the DFT code's own check, second variation's spin–orbit part may be off even in sign, through terms of higher order in the coupling or too coarse a k-mesh.", "The finest k-mesh has 648 points, with a smearing of 0.05 eV. The directions are compared by their free energies at that smearing. The PAW data and the cutoff, of 627 eV, are the defaults of the DFT code.", "The remaining notes are on the crystal's structure and ground state.", "The magnetic order is undecided, since the lowest states are too close to rank with confidence.", "The gap depends on the order: in r²SCAN+U and on the same k-points, another state, with opposed spins and no net moment, has a gap that is 0.17 eV wider."]}, "run_times": {"this_property": ["r²SCAN single point (9 atoms, 81 k-points, spin-polarised): 16 s on 4 vCPUs (Intel Xeon).", "NumPy and SciPy, dipolar sum over the spin density: 7 s on 4 vCPUs (Intel Xeon).", "r²SCAN single point with force-theorem magnetic anisotropy, continued from the converged state (9 atoms, 81 k-points, 648-point k-mesh for the non-self-consistent bands, spin-polarised): 98 s on 4 vCPUs (Intel Xeon).", "Together these used 8.1 vCPU-minutes."]}}